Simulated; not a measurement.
{"formula": "SrScSi4N7", "space_group": "P6_3mc", "property": "infrared spectrum", "method": {"name": "r²SCAN, from the harmonic vibrations at Γ and the Born charges", "program": "dft", "known_error": "In our tests of r²SCAN on 200 measured infrared and Raman lines of 41 crystals, half of the frequencies were within 1.6% and nine in ten within 7%, soft ones worst, but no intensity was compared with a measurement."}, "notes": ["By symmetry, the optical modes are 13E2, seen in Raman spectra alone; 9A1 + 12E1, seen in both Raman and infrared spectra; and 3A2 + 10B1 + 3B2, seen in neither.", "Only a few kinds of bond are examined in naming a mode's motion, so it may also stretch others.", "The lines are at their harmonic, transverse frequencies. Stability away from Γ wasn't calculated. Intensities are areas, averaged over directions and for a mole of the formula as it's written. A relative one has the largest as 100, and is null where symmetry forbids the line. Brackets give the direction of the field that is absorbed. Only the main shares of the kinetic energy are given.", "The remaining notes are on the crystal's structure and ground state.", "The gap in r²SCAN is typically 20 to 30% too narrow, by our tests."], "structure": {"cell": {"a": 5.898, "c": 9.603}, "sites": [["Sr", "2b", "1/3", "2/3", 0], ["Sc", "2b", "1/3", "2/3", 0.3727], ["Si", "2a", 0, 0, 0.4463], ["Si", "6c", 0.1737, 0.8263, 0.6826], ["N", "2a", 0, 0, 0.2546], ["N", "6c", 0.1572, 0.8428, 0.5051], ["N", "6c", 0.4921, 0.5079, 0.7393]], "relaxed_in": "r²SCAN", "starting_structure": "a calculated one from the Materials Cloud three-dimensional crystals database, as copied in the data set Massive Atomic Diversity"}, "values": {"infrared_active_lines": 21, "strongest_line_cm-1": 812, "its_intensity_km_per_mol": 3943, "total_intensity_km_per_mol": 17269, "highest_polar_longitudinal_frequency_cm-1": 1064, "lines": [{"frequency_cm-1": 98, "symmetry": "B2", "relative_intensity": null, "raman_active": false, "kinetic_energy": "N 81%, Si 19%"}, {"frequency_cm-1": 106, "symmetry": "E2", "relative_intensity": null, "raman_active": true, "kinetic_energy": "Sr 96%"}, {"frequency_cm-1": 126, "symmetry": "B1", "relative_intensity": null, "raman_active": false, "kinetic_energy": "Sr 97%"}, {"frequency_cm-1": 127, "symmetry": "E1 (⊥ c)", "relative_intensity": 8, "raman_active": true, "kinetic_energy": "Sr 73%"}, {"frequency_cm-1": 133, "symmetry": "A1 (∥ c)", "relative_intensity": 4, "raman_active": true, "kinetic_energy": "Sr 74%"}, {"frequency_cm-1": 155, "symmetry": "E2", "relative_intensity": null, "raman_active": true, "kinetic_energy": "N 48%, Si 36%, Sc 15%"}, {"frequency_cm-1": 156, "symmetry": "A2", "relative_intensity": null, "raman_active": false, "kinetic_energy": "N 81%, Si 19%"}, {"frequency_cm-1": 210, "symmetry": "E2", "relative_intensity": null, "raman_active": true, "kinetic_energy": "Sc 34%, N 34%, Si 30%"}, {"frequency_cm-1": 221, "symmetry": "E1 (⊥ c)", "relative_intensity": 0, "raman_active": true, "kinetic_energy": "N 83%"}, {"frequency_cm-1": 271, "symmetry": "E1 (⊥ c)", "relative_intensity": 14, "raman_active": true, "kinetic_energy": "Sc 71%"}, {"frequency_cm-1": 279, "symmetry": "E2", "relative_intensity": null, "raman_active": true, "kinetic_energy": "N 49%, Si 48%"}, {"frequency_cm-1": 283, "symmetry": "B1", "relative_intensity": null, "raman_active": false, "kinetic_energy": "Sc 71%"}, {"frequency_cm-1": 301, "symmetry": "A1 (∥ c)", "relative_intensity": 11, "raman_active": true, "kinetic_energy": "Sc 80%"}, {"frequency_cm-1": 306, "symmetry": "E2", "relative_intensity": null, "raman_active": true, "kinetic_energy": "N 38%, Sc 33%, Si 28%"}, {"frequency_cm-1": 316, "symmetry": "B1", "relative_intensity": null, "raman_active": false, "kinetic_energy": "Si 47%, N 41%"}, {"frequency_cm-1": 343, "symmetry": "A2", "relative_intensity": null, "raman_active": false, "kinetic_energy": "Si 54%, N 46%"}, {"frequency_cm-1": 348, "symmetry": "B2", "relative_intensity": null, "raman_active": false, "kinetic_energy": "Si 53%, N 47%"}, {"frequency_cm-1": 355, "symmetry": "E1 (⊥ c)", "relative_intensity": 8, "raman_active": true, "kinetic_energy": "Si 75%, N 25%"}, {"frequency_cm-1": 400, "symmetry": "E2", "relative_intensity": null, "raman_active": true, "kinetic_energy": "N 60%, Si 40%"}, {"frequency_cm-1": 410, "symmetry": "E1 (⊥ c)", "relative_intensity": 43, "raman_active": true, "kinetic_energy": "N 63%, Si 32%"}, {"frequency_cm-1": 436, "symmetry": "B1", "relative_intensity": null, "raman_active": false, "kinetic_energy": "Si 71%, N 22%"}, {"frequency_cm-1": 444, "symmetry": "E1 (⊥ c)", "relative_intensity": 4, "raman_active": true, "kinetic_energy": "N 51%, Si 47%"}, {"frequency_cm-1": 451, "symmetry": "A1 (∥ c)", "relative_intensity": 22, "raman_active": true, "kinetic_energy": "N 69%, Si 30%"}, {"frequency_cm-1": 482, "symmetry": "E2", "relative_intensity": null, "raman_active": true, "kinetic_energy": "N 47%, Si 42%"}, {"frequency_cm-1": 532, "symmetry": "E2", "relative_intensity": null, "raman_active": true, "kinetic_energy": "N 65%, Si 34%"}, {"frequency_cm-1": 532, "symmetry": "E1 (⊥ c)", "relative_intensity": 2, "raman_active": true, "kinetic_energy": "N 59%, Si 38%"}, {"frequency_cm-1": 539, "symmetry": "B1", "relative_intensity": null, "raman_active": false, "kinetic_energy": "N 79%, Si 17%"}, {"frequency_cm-1": 593, "symmetry": "A1 (∥ c)", "relative_intensity": 6, "raman_active": true, "kinetic_energy": "Si 71%, N 26%"}, {"frequency_cm-1": 601, "symmetry": "E2", "relative_intensity": null, "raman_active": true, "kinetic_energy": "N 89%", "motion": "stretches Si–N"}, {"frequency_cm-1": 627, "symmetry": "E1 (⊥ c)", "relative_intensity": 31, "raman_active": true, "kinetic_energy": "N 86%", "motion": "stretches Si–N"}, {"frequency_cm-1": 631, "symmetry": "A1 (∥ c)", "relative_intensity": 1, "raman_active": true, "kinetic_energy": "Si 79%, N 20%"}, {"frequency_cm-1": 677, "symmetry": "B1", "relative_intensity": null, "raman_active": false, "kinetic_energy": "Si 83%, N 16%"}, {"frequency_cm-1": 713, "symmetry": "A1 (∥ c)", "relative_intensity": 34, "raman_active": true, "kinetic_energy": "N 81%, Si 19%", "motion": "stretches Si–N"}, {"frequency_cm-1": 724, "symmetry": "B1", "relative_intensity": null, "raman_active": false, "kinetic_energy": "N 89%", "motion": "stretches Si–N"}, {"frequency_cm-1": 746, "symmetry": "E1 (⊥ c)", "relative_intensity": 7, "raman_active": true, "kinetic_energy": "N 72%, Si 28%", "motion": "stretches Si–N"}, {"frequency_cm-1": 770, "symmetry": "E2", "relative_intensity": null, "raman_active": true, "kinetic_energy": "N 62%, Si 38%", "motion": "stretches Si–N"}, {"frequency_cm-1": 802, "symmetry": "A1 (∥ c)", "relative_intensity": 37, "raman_active": true, "kinetic_energy": "N 74%, Si 26%", "motion": "stretches Si–N"}, {"frequency_cm-1": 812, "symmetry": "E1 (⊥ c)", "relative_intensity": 100, "raman_active": true, "kinetic_energy": "Si 50%, N 50%", "motion": "stretches Si–N"}, {"frequency_cm-1": 814, "symmetry": "E2", "relative_intensity": null, "raman_active": true, "kinetic_energy": "Si 51%, N 49%", "motion": "stretches Si–N"}, {"frequency_cm-1": 826, "symmetry": "A1 (∥ c)", "relative_intensity": 0, "raman_active": true, "kinetic_energy": "N 94%", "motion": "stretches Si–N"}, {"frequency_cm-1": 830, "symmetry": "B1", "relative_intensity": null, "raman_active": false, "kinetic_energy": "N 89%", "motion": "stretches Si–N"}, {"frequency_cm-1": 871, "symmetry": "B2", "relative_intensity": null, "raman_active": false, "kinetic_energy": "N 72%, Si 28%", "motion": "stretches Si–N"}, {"frequency_cm-1": 872, "symmetry": "A2", "relative_intensity": null, "raman_active": false, "kinetic_energy": "N 73%, Si 27%", "motion": "stretches Si–N"}, {"frequency_cm-1": 902, "symmetry": "E2", "relative_intensity": null, "raman_active": true, "kinetic_energy": "N 78%, Si 22%", "motion": "stretches Si–N"}, {"frequency_cm-1": 904, "symmetry": "B1", "relative_intensity": null, "raman_active": false, "kinetic_energy": "N 79%, Si 20%", "motion": "stretches Si–N"}, {"frequency_cm-1": 919, "symmetry": "E1 (⊥ c)", "relative_intensity": 61, "raman_active": true, "kinetic_energy": "N 80%, Si 20%", "motion": "stretches Si–N"}, {"frequency_cm-1": 949, "symmetry": "E2", "relative_intensity": null, "raman_active": true, "kinetic_energy": "N 80%, Si 20%", "motion": "stretches Si–N"}, {"frequency_cm-1": 949, "symmetry": "E1 (⊥ c)", "relative_intensity": 16, "raman_active": true, "kinetic_energy": "N 76%, Si 24%", "motion": "stretches Si–N"}, {"frequency_cm-1": 983, "symmetry": "A1 (∥ c)", "relative_intensity": 30, "raman_active": true, "kinetic_energy": "N 86%", "motion": "stretches Si–N"}, {"frequency_cm-1": 1053, "symmetry": "B1", "relative_intensity": null, "raman_active": false, "kinetic_energy": "N 74%, Si 26%", "motion": "stretches Si–N"}]}, "ground_state": {"method": "r²SCAN", "program": "dft", "energy_above_hull_meV_per_atom": 0, "magnetic_order": "none"}, "notes_on_the_results": {"notes": ["The Born charges, as means over directions and each element's atoms, are 2.54 for Sr, 4.07 for Sc, 3.22 for Si and −2.78 for N. A line's dipole needn't follow from the mean Born charges, since their principal values run from −3.28 to −2.08 for N."]}, "run_times": {"this_property": ["r²SCAN DFPT Γ-point phonons, permittivity and Born charges with their ground state (26 atoms, 48 k-points, further k-points of its own for the field's response): 65 s on 16 vCPUs (AMD EPYC)."]}}